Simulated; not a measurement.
{"formula": "K2ScNp3O12", "space_group": "C2/m", "property": "electric field gradients and quadrupole couplings", "method": {"name": "r²SCAN+U (U = 1 eV on Np)", "program": "dft", "known_error": "In our tests on 74 crystals, none a known magnet or with a U, 83 quadrupole couplings lay typically 10% from the measured ones, but small ones can be far off, and in four salts with nearly degenerate d orbitals Fe's Mössbauer splittings were mostly 1.6 to 3 times too large."}, "notes": ["The gradients are for atoms at rest. Vzz is the tensor's principal value of largest size. A coupling is the size of eQVzz/h, for the isotope's tabulated quadrupole moment Q (Stone, IAEA, INDC(NDS)-0833, 2021). A site's number counts its element's sites in the structure's order.", "Spin–orbit coupling is left out, which can move the gradients at and beside Np. In our tests it moved some heavy elements' by next to nothing, and Bi's in Bi₂Se₃ by over half.", "The gradients are those of the magnetic state, whose order, uneven filling of the orbitals or slight distortion can give a site a gradient or an asymmetry that the structure's symmetry forbids. Where it makes a site's atoms differ, the largest is given. An NQR line leaves out the hyperfine field of that order, which would split it.", "The remaining notes are on the crystal's structure and ground state.", "The ground state's moments on neptunium are the spins alone, without the orbital moments that spin–orbit coupling brings. The real moments on neptunium, and their order, may be quite different, or they may vanish.", "With spin–orbit coupling a gap in r²SCAN+U is usually too narrow, so it needn't be nearer the real one than the gap without.", "r²SCAN+U can choose the wrong magnetic order, or give one to a crystal that really has none.", "With a U, an order of the f orbitals can distort a crystal far more than it really does."], "caution": "Some of these results are doubtful; see the notes after them.", "values": {"sites": {"K": {"Vzz_1e21_V_per_m2": 0.39, "asymmetry": 0.49, "isotope": "39K", "quadrupole_coupling_size_MHz": 0.572, "highest_NQR_line_MHz": 0.297}, "Sc": {"Vzz_1e21_V_per_m2": 1.04, "asymmetry": 0.49, "Vzz_axis": "at 67° to its shortest bond (to O)", "isotope": "45Sc", "quadrupole_coupling_size_MHz": 5.54, "highest_NQR_line_MHz": 1.16}, "Np1": {"Vzz_1e21_V_per_m2": null}, "Np2": {"Vzz_1e21_V_per_m2": null}, "O1": {"Vzz_1e21_V_per_m2": 4.46, "asymmetry": 0.17, "isotope": "17O", "quadrupole_coupling_size_MHz": 2.76, "highest_NQR_line_MHz": 0.824}, "O2": {"Vzz_1e21_V_per_m2": 3.54, "asymmetry": 0.85, "isotope": "17O", "quadrupole_coupling_size_MHz": 2.19, "highest_NQR_line_MHz": 0.594}, "O3": {"Vzz_1e21_V_per_m2": 3.85, "asymmetry": 0.43, "isotope": "17O", "quadrupole_coupling_size_MHz": 2.38, "highest_NQR_line_MHz": 0.691}, "O4": {"Vzz_1e21_V_per_m2": 3.81, "asymmetry": 0.31, "isotope": "17O", "quadrupole_coupling_size_MHz": 2.36, "highest_NQR_line_MHz": 0.695}}}, "structure": {"cell": {"a": 12.749, "b": 7.864, "c": 7.565, "beta": 121.8}, "sites": [["K", "4i", 0.3507, 0, 0.6755], ["Sc", "2a", 0, 0, 0], ["Np", "2c", 0, 0, 0.5], ["Np", "4e", 0.25, 0.25, 0], ["O", "4i", 0.0623, 0, 0.3175], ["O", "4i", 0.3202, 0, 0.0574], ["O", "8j", 0.1275, 0.183, 0.6752], ["O", "8j", 0.1282, 0.1926, 0.0655]], "relaxed_in": "r²SCAN+U (U = 1 eV on Np)", "starting_structure": "a calculated one from the Alexandria database"}, "ground_state": {"method": "r²SCAN+U", "program": "dft", "energy_above_hull_meV_per_atom": 92, "magnetic_order": "antiferromagnetic"}, "notes_on_the_results": {"notes": ["In 10²¹ V/m², Vzz comes out as +41.4 (asymmetry 0.11) at Np1 and +37.2 (asymmetry 0.34) at Np2. That isn't given as a value, since the f shell may be partly filled, and this calculation can't be relied on for which of its orbitals are filled.", "Where the asymmetry is near 1, Vzz's sign and axis say little.", "The remaining notes are on the crystal's structure and ground state.", "The crystal's relaxation began in space group R-3m with 18 atoms in the primitive cell, and didn't keep that symmetry.", "The electrons with a U may settle in several states, and this is the lowest that a search found in this cell."]}, "run_times": {"this_property": ["r²SCAN+U single point with electric field gradients (18 atoms, 5×5×5 k-mesh, spin-polarised): 38 s on 16 vCPUs (AMD EPYC)."]}}